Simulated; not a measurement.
{"formula": "Sr2Ag3AuSb4", "space_group": "P-4m2", "property": "relaxed structure and formation energy", "method": {"name": "r²SCAN+rVV10", "program": "dft"}, "notes": ["A learned potential took the relaxation's first steps, and DFT finished it. No distortion of lower symmetry was looked for, except any that an order of spins or orbitals brings, so the crystal may be unstable against one.", "The values with spin–orbit coupling rest on a further run, with no atom moved. All the others leave it out.", "The hull is built from a list of measured and predicted phases of these elements, in the same method. Most of those were relaxed by a learned potential and then loosely by DFT, which in a few left the potential's cell as it was.", "In our tests the cohesive energies of 22 transition metals missed by 0.4 eV per atom on average, and a compound carries its elements' errors in proportion.", "The states at the Fermi level are averaged over about 0.1 eV.", "A label such as Ag1 counts that element's sites, in the structure's order.", "The formation energy is relative to fcc Sr (ferromagnetic in r²SCAN+rVV10, unlike the real metal; the moments lower that metal by about 8 meV per Sr atom), fcc Ag, fcc Au and rhombohedral Sb.", "Our list of phases has no other structure of this formula, so none was compared."], "values": {"formation_energy_eV_per_atom": -0.493, "energy_above_hull_meV_per_atom": 68, "cohesive_energy_eV_per_atom": 3.33, "band_gap_eV": 0.0, "states_at_fermi_level_per_eV_per_atom": 0.26, "unenhanced_sommerfeld_coefficient_mJ_per_K2_per_mol_of_atoms": 0.61, "density_g_per_cm3": 7.67, "volume_Å3_per_atom": 25.6, "magnetic_order": "none", "formation_energy_with_spin_orbit_eV_per_atom": -0.492, "band_gap_with_spin_orbit_eV": 0.0, "states_at_fermi_level_with_spin_orbit_per_eV_per_atom": 0.27, "dimensions_of_bonding": 3, "is_polar": false, "nearest_neighbours_Å": {"Ag–Sb": 2.66, "Au–Sb": 2.81, "Sr–Sb": 3.51}, "neighbours": {"Sr": "8 Sb (4 at 3.51 and 4 at 3.90 Å), 6 Ag (2 at 3.61 and 4 at 3.62 Å) and 2 Au at 3.61 Å [1 more Sb at 4.33 Å]", "Ag1": "4 Sb at 2.81 Å, 4 Au at 3.30 Å and 4 Sr at 3.61 Å", "Ag2": "5 Sb (1 at 2.66 and 4 at 2.85 Å) and 4 Sr at 3.62 Å", "Au": "4 Sb at 2.81 Å, 4 Ag at 3.30 Å and 4 Sr at 3.61 Å", "Sb1 and Sb2": "4 Ag at 2.85 Å, 4 Sb at 3.30 Å and 4 Sr at 3.90 Å [distorted cuboctahedron]", "Sb3": "3 Ag (1 at 2.66 and 2 at 2.81 Å), 2 Au at 2.81 Å and 4 Sr at 3.51 Å"}, "lowest_mixture_of_other_formulas": [{"formula": "SrAgSb", "space_group": "P6_3/mmc", "share_of_atoms": 0.3, "formation_energy_eV_per_atom": -0.87, "structure_is_by_analogy": true}, {"formula": "SrAuSb", "space_group": "P6_3/mmc", "share_of_atoms": 0.3, "formation_energy_eV_per_atom": -1.002}, {"formula": "Ag", "share_of_atoms": 0.2}, {"formula": "Sb", "share_of_atoms": 0.2}], "energy_above_that_mixture_meV_per_atom": 68}, "structure": {"cell": {"a": 4.668, "c": 11.749}, "sites": [["Sr", "2g", 0, 0.5, 0.2344], ["Ag", "1a", 0, 0, 0], ["Ag", "2g", 0, 0.5, 0.6394], ["Au", "1b", 0.5, 0.5, 0], ["Sb", "1c", 0.5, 0.5, 0.5], ["Sb", "1d", 0, 0, 0.5], ["Sb", "2g", 0, 0.5, 0.8662]], "relaxed_in": "r²SCAN+rVV10", "before_relaxation": {"source": "a calculated one from the Alexandria database", "space_group": "P-4m2", "cell": {"a": 4.716, "c": 11.979}, "sites": [["Sr", "2g", 0, 0.5, 0.2323], ["Ag", "1a", 0, 0, 0], ["Ag", "2g", 0, 0.5, 0.6405], ["Au", "1b", 0.5, 0.5, 0], ["Sb", "1c", 0.5, 0.5, 0.5], ["Sb", "1d", 0, 0, 0.5], ["Sb", "2g", 0, 0.5, 0.8663]]}}, "notes_on_the_results": {"notes": ["No lower state came from starting with parallel spins.", "Its electrons could fill whole bands, but these overlap the next by at least 1.17 eV."], "on_the_method": {"known_error": "On compounds with a large volume per atom in our tests, it missed measured formation enthalpies by 0.06 eV per atom and volumes by 1.7% on average. Its competing phases and elements may have used any of our builds. Put on one zero, their energies agreed within 0.13 meV per atom in nine of ten, but about one magnetic run in fifty ended in another state."}}, "run_times": {"relaxation_and_ground_state": ["The learned potential PET-MAD, first guess at the structure, which DFT may not use (10 atoms): 15 s on 4 vCPUs (AMD EPYC).", "r²SCAN+rVV10 single point, 5 runs (10 atoms): from 15 s (128 k-points, light settings) to 32 s (384 k-points) on 4 vCPUs (AMD EPYC), summing to 1.9 min.", "r²SCAN+rVV10 relaxation (10 atoms, 144 k-points, 6 steps): 16 s on 16 vCPUs (AMD EPYC).", "r²SCAN+rVV10 single point with band energies (10 atoms, 196 k-points, bands at 101 k-points): 18 s on 16 vCPUs (AMD EPYC).", "r²SCAN+rVV10 single point with density of states (10 atoms, 72 k-points, 576-point k-mesh for the density of states): 11 s on 16 vCPUs (AMD EPYC).", "r²SCAN+rVV10+SOC single point with density of states (10 atoms, 72 k-points, 576-point k-mesh for the density of states): 44 s on 16 vCPUs (AMD EPYC).", "Together these used 32 vCPU-minutes."]}}